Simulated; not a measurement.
{"formula": "YPtIn", "space_group": "P-62m", "property": "plasma frequency and Fermi velocity", "method": {"name": "r²SCAN", "program": "The DFT code and BoltzTraP2 26.3.1", "known_error": "In our tests on 28 metals, its plasma frequencies missed the measured ones by 13% in the median and were mostly too high, most of all in the magnets Fe and FeSn, at 1.7 and 2.6 times the measured."}, "notes": ["BoltzTraP2 interpolated the bands from 594 irreducible k-points. The sums over the Fermi surface are at 300 K, without spin–orbit coupling. The plasma frequency is Drude's, unscreened. All electrons are taken to have one mean free path λ, which isn't calculated. Correlations that make electrons heavier are left out."], "caution": "The crystal's structure or ground state is in some doubt; see the notes after the results.", "structure": {"cell": {"a": 7.64, "c": 3.86}, "sites": [["Y", "3f", 0.4065, 0, 0], ["Pt", "1a", 0, 0, 0], ["Pt", "2d", "1/3", "2/3", 0.5], ["In", "3g", 0.7403, 0, 0.5]], "relaxed_in": "r²SCAN", "starting_structure": "a calculated one from the Materials Project"}, "values": {"plasma_frequency_eV": 3.87, "rms_fermi_velocity_1e5_m_per_s": 3.78, "resistivity_times_mean_free_path_1e-16_ohm_m2": 15.4, "lowest_plasma_frequency_eV": 3.15, "highest_plasma_frequency_eV": 5.01, "resistivity_times_mean_free_path_along_best_axis_1e-16_ohm_m2": 9.37, "resistivity_times_mean_free_path_along_worst_axis_1e-16_ohm_m2": 22.6}, "ground_state": {"method": "r²SCAN", "program": "dft", "energy_above_hull_meV_per_atom": 0, "magnetic_order": "none"}, "notes_on_the_results": {"notes": ["The plasma frequency is 3.15 eV in the ab plane and 5.01 along c, with a root mean square of 3.87.", "The resistivity times λ is 22.6 × 10⁻¹⁶ Ω m² in the ab plane and 9.37 along c, with a harmonic mean of 15.4.", "The remaining notes are on the crystal's structure and ground state.", "Learned potentials relaxed some other structures of this formula and put them higher, and DFT didn't calculate them, so one may still be lower."]}, "run_times": {"this_property": ["r²SCAN single point with band energies, 2 runs (9 atoms, 250 k-points): 18 s (bands at 49 k-points) and 27 s (bands at 108 k-points) on 4 vCPUs (AMD EPYC).", "r²SCAN single point with band energies, 5 runs (9 atoms, 250 k-points): from 17 s (bands at 247 k-points) to 35 s (bands at 594 k-points) on 16 vCPUs (AMD EPYC), summing to 2.2 min.", "BoltzTraP2, band interpolation and Boltzmann transport, 4 runs (9 atoms, 6 bands): from 6 s (108 irreducible k-points) to 10 s (594 irreducible k-points) on 4 vCPUs (AMD EPYC), summing to 29 s.", "Together these used 41 vCPU-minutes."]}}